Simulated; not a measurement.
{"formula": "SrAg4Sb2", "space_group": "R-3m", "property": "dilute substitutional solute", "of": {"solute": "Pt"}, "method": {"name": "r²SCAN supercell, relaxed in a fixed cell and corrected for its strain", "program": "dft", "known_error": "In pure non-magnetic metals, plain r²SCAN missed 22 measured heats of solution by 0.13 eV on average and up to 0.5, 32 changes of volume by 0.6 Å³ and up to 3.8, with transition metals' the worst, and 18 bindings with a vacancy by 0.07 eV and up to 0.2, and all three heats at saturation were 0.3 to 0.7 eV too high; no compound was checked."}, "notes": ["One atom of Pt took the place of one of Ag or Sr or Sb in a supercell of 56 atoms that repeats every 9.5 Å, and the atoms were relaxed in the fixed cell. Each of four unlike sites was calculated.", "An element's sites are numbered in the order in which the structure lists them.", "The values leave out spin–orbit coupling."], "structure": {"cell": {"a": 4.747, "c": 25.348}, "sites": [["Sr", "3a", 0, 0, 0], ["Ag", "6c", 0, 0, 0.1431], ["Ag", "6c", 0, 0, 0.4359], ["Sb", "6c", 0, 0, 0.2548]], "relaxed_in": "r²SCAN", "starting_structure": "a measured one from the Crystallography Open Database"}, "values": {"replaces": "Ag", "site": ["Ag", "6c", 0, 0, 0.4359], "heat_of_solution_from_its_element_eV": -0.5, "chemical_potential_of_the_replaced_atom_for_that_heat_from_its_element_eV": 0.0, "heat_of_solution_at_saturation_eV": 1.09, "change_of_volume_Å3_per_solute_atom": -4.5}, "ground_state": {"method": "r²SCAN", "program": "dft", "energy_above_hull_meV_per_atom": 14, "magnetic_order": "none"}, "notes_on_the_results": {"notes": ["Its heat of solution on Ag2 is −0.50 eV, counted from fcc Pt (space group Fm-3m), so dissolving it gives off heat. That is for the growth of the host that favours the solute most, with a chemical potential, counted from the element at 0 K, of 0.00 eV for Ag, in equilibrium with elemental Ag. The heat would be −0.05 eV on Ag1, 0.75 eV on Sr and 1.01 eV on Sb, in the growth that favours each. At saturation the heat on Ag2 is 1.09 eV, with chemical potentials, counted from the elements at 0 K, of −1.59 eV for Pt and 0.00 eV for Ag, in equilibrium with elemental Ag, elemental Sb and solid PtSb₂ from the Materials Project. The higher the heat at saturation, the less dissolves.", "With the Pt on Ag2, relaxing moves the nearest atoms: 3 Sb by 0.06 Å inwards; 4 Ag by 0.14 to 0.46 Å inwards. The Pt ends 0.36 Å off the site, and as nearest neighbours has 3 Sb at 2.69 Å and 4 Ag at 2.93 to 3.15 Å. By the cell's stress and the host's bulk modulus, each atom of Pt would shrink the crystal by 4.5 Å³, or 19% of a mean atom's volume. The Pt has next to no moment.", "On Ag1 the Pt would change the volume by −0.2 Å³, ends 0.60 Å off the site, and has 2 Sb at 2.65 to 2.69 Å and 8 Ag at 2.79 to 3.09 Å. On Sr it would change the volume by −6.3 Å³, ends 2.01 Å off the site, and has 3 Sb at 2.59 to 2.81 Å and 2 Ag at 2.86 to 3.06 Å. On Sb it would change the volume by −7.2 Å³, and has 7 Ag at 2.76 to 2.95 Å and 3 Sr at 3.30 Å.", "No site between the atoms was calculated. Each cell was relaxed again after the Pt had been pushed 0.3 Å off its place, so that no symmetry could hold it. That lowered the cell's energy by 0.20 eV for the lone Pt on Ag1 and 1.29 eV for the lone Pt on Sr, and the results above are for those forms. A lower form may still have been missed. Zero-point motion and the entropy of vibrations are left out."]}, "run_times": {"this_property": ["Choice of a supercell: 3 s on 16 vCPUs (AMD EPYC).", "r²SCAN single point, 3 runs (7 atoms, 864 k-points): 22 to 35 s each on 4 vCPUs, summing to 91 s.", "r²SCAN single point, 15 runs (56 atoms): from 28 s (16 k-points, spin-polarised) to 8.7 min (108 k-points) on 16 vCPUs, summing to 36 min.", "r²SCAN relaxation in a fixed cell, 14 runs (56 atoms, 16 k-points): from 19 s (5 steps) to 6.0 min (12 steps) on 16 vCPUs, summing to 23 min.", "Together these used 16 vCPU-hours.", "Its runs, timed or not, include those on the perfect crystal, but not any shared ones behind its elements' energies and its competing phases."]}}